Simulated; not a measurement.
{"formula": "AgInS2", "space_group": "I-42d", "property": "relaxed structure and ground state", "method": {"name": "BLYP", "program": "dft", "in_general": "The crystal is relaxed with density functional theory in a plane-wave PAW code, using BLYP, a GGA functional, with spin. DFT starts from a learned potential's guess (PET-MAD or PET-OMat) where that lies near the starting structure, and from the starting structure too where the guess goes far. A few collinear magnetic orders are tried wherever a moment survives, and the relaxation keeps the starting symmetry unless such an order lowers it. All this is at 0 K, for perfectly ordered crystals, without zero-point energy, spin–orbit coupling, a Hubbard U or long-range dispersion forces."}, "structure": {"cell": {"a": 6.064, "c": 11.73}, "sites": [["Ag", "4a", 0, 0, 0], ["In", "4b", 0, 0, 0.5], ["S", "8d", 0.2632, 0.25, 0.125]], "relaxed_in": "BLYP", "starting_structure": "a measured one from the Crystallography Open Database", "before_relaxation": {"space_group": "I-42d", "cell": {"a": 5.876, "c": 11.198}, "sites": [["Ag", "4a", 0, 0, 0], ["In", "4b", 0, 0, 0.5], ["S", "8d", 0.2639, 0.25, 0.125]]}}, "values": {"volume_Å3_per_atom": 26.96, "density_g_per_cm3": 4.42, "formation_energy_eV_per_atom": -0.494, "band_gap_eV": 0.21, "least_direct_gap_eV": 0.21, "magnetic_order": "none"}, "measured": ["Measured at an unlisted temperature: a = 5.876 Å and c = 11.198 Å (Vaipolin et al., Crystal Research and Technology, 1988; COD 1509402). The relaxed volume is 11.6% larger. In the measured cell, the relaxed fractional coordinates put every atom within 0.01 Å of its measured place."], "notes_on_the_results": {"notes": ["Relaxed AgInS₂: space group I-42d, 8 atoms in the primitive cell, 26.96 Å³ per atom, 4.42 g/cm³", "Neighbours: Ag has 4 S at 2.65 Å [AgS₄ tetrahedron]. In has 4 S at 2.55 Å [InS₄ tetrahedron]. S has 2 In at 2.55 Å and 2 Ag at 2.65 Å.", "Formation energy: −0.494 eV per atom, from fcc Ag (space group Fm-3m), tetragonal In (space group I4/mmm) and orthorhombic S₈ (space group Fddd).", "Magnetism: no moments survive from a start with parallel spins.", "Band gap (BLYP): 0.21 eV, direct, at Γ."]}, "run_times": {"this_calculation": ["BLYP single point, 5 runs (8 atoms): from 6 s (75 k-points, light settings) to 14 s (75 k-points, spin-polarised) on 4 vCPUs (Intel Xeon), summing to 52 s.", "BLYP relaxation (8 atoms, 5×5×5 k-mesh, 6 steps): 16 s on 4 vCPUs (Intel Xeon).", "BLYP single point with band energies, 3 runs (8 atoms, 5×5×5 k-mesh): from 9 s (bands at 70 k-points) to 13 s (bands at 3 k-points) on 4 vCPUs, summing to 31 s.", "Together these used 6.6 vCPU-minutes."]}}